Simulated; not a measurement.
{"formula": "Ca5Ni4", "space_group": "C2/m", "property": "Bader charges", "method": {"name": "r²SCAN, with Bader's analysis of the density", "program": "our DFT code", "known_error": "In our tests on over 100 crystals, our DFT code's and VASP's mean charges of an element differed by 0.01 e in the median, and by about 0.3 e at most, in perchlorates, where our DFT code's match a calculation with all the electrons."}, "notes": ["Sites are numbered by element in the order of the structure's list, and are given only where an element's atoms differ by 0.05 e or more.", "A Bader charge is not an oxidation state: in a salt it's usually smaller, and in an alloy it also counts how the atoms share the space.", "Our own script averages the atoms' charges, and gives any maximum of the density on a bond between two like atoms of a non-metal or metalloid to those atoms.", "Electrons between the atoms, as in an electride, count as an atom's unless the density has a maximum there."], "values": {"mean_charges_e": {"Ca": 1.23, "Ni": -1.54}, "charges_of_unlike_sites_e": {"Ca1": 1.13, "Ca2": 1.27, "Ca3": 1.24, "Ni1": -1.38, "Ni2": -1.7}, "mean_basin_volumes_Å3": {"Ca": 16.2, "Ni": 31.3}}, "structure": {"cell": {"a": 10.719, "b": 4.222, "c": 9.728, "beta": 110.44}, "sites": [["Ca", "2a", 0, 0, 0], ["Ca", "4i", 0.1092, 0, 0.398], ["Ca", "4i", 0.2359, 0, 0.8203], ["Ni", "4i", 0.4186, 0, 0.387], ["Ni", "4i", 0.4534, 0, 0.1702]], "relaxed_in": "r²SCAN", "starting_structure": "a calculated one from the Alexandria database"}, "ground_state": {"method": "r²SCAN", "program": "our DFT code", "energy_above_hull_meV_per_atom": 76, "magnetic_order": "none"}, "run_times": {"this_property": ["Our DFT code, r²SCAN single point with Bader charges (9 atoms, 480 k-points): 16 s on 16 vCPUs (AMD EPYC)."]}}